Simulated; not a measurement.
{"material": "amorphous Al₄₇Sr₁₉Hf₁₈La₁₆ oxide", "family": "amorphous high-κ oxides", "design": {"base": "Al", "second": "Sr", "second_percent": 19, "third": "La", "third_percent": 16, "fourth": "Hf", "fourth_percent": 18, "nitrogen": 0}, "nominal_atomic_percent": {"Al": 18.84, "Hf": 7.21, "La": 6.41, "O": 59.92, "Sr": 7.62}, "method": "One cell of this glass, which learned potentials quenched from the melt and DFT then relaxed. One cell's values scatter about the glass's. Springs kept the hot anions from pairing. So fast a quench leaves more disorder than a real glass has, and the composition may really crystallise or unmix. VASP then calculated the cells in r²SCAN+rVV10 at one k-point, without spin. A cell counts as relaxed if no force is over 0.15 eV/Å. A learned potential proposes how the ions follow a strain or a field, and directions in which it slides are pinned. That can leave one cell's modulus a fifth too high. The moduli are Voigt's averages, an upper bound. Neighbours are counted within 1.32 times the cation's usual distance to its three nearest anions, and their means are over the cations. The mean bond length averages each kind of bond's median. The formation energy is from the elements' crystals and molecules, whose runs had their own cutoff and k-meshes, with no correction. The electrons' responses are plain r²SCAN's. The spectrum is of independent electrons on a finer mesh, with the empty bands raised by HSE06's shift. Tauc's line is fitted where α is 30,000 to 200,000 per cm, and no gap is given where it ends well below the cells' lowest transitions. The index is at 633 nm, from ε∞ in a finite field, with that spectrum's dispersion.", "check_against_measurements": {"summary": "Against measurements on dense films and bulk glasses of oxides and oxynitrides, this method's mean error, and its root-mean-square error in a change, were: density 1% low and 5% (45 cases); Young's modulus 18% low and 21% (29 cases); index 1% high and 3% (34 cases); dielectric constant κ 3% low and 37% (76 cases); Tauc gap 13% low and 23% (31 cases, and 1 with no value). Over amorphous materials of all sorts, they were 1% high and 2% for 50 bond lengths, and 1% high and 13% for 53 coordination numbers. No formation energy or thermal conductivity was compared.", "properties": {"density": {"bar": "met", "least_change_taken_as_resolved": "12%"}, "Young's modulus": {"bar": "missed, with an error in a change of 21% (23% among films), against a bar of 11% and 64% for predicting no change", "least_change_taken_as_resolved": "26%"}, "refractive index": {"bar": "missed, with an error in a change of 4.1% among films, against a bar of 3.5% and 19% for predicting no change", "least_change_taken_as_resolved": "7%"}, "dielectric constant κ": {"bar": "missed, with an error in a change of 37% (45% among films), against a bar of 15% and 90% for predicting no change", "least_change_taken_as_resolved": "57%"}, "Tauc gap": {"bar": "missed, with an error in a change of 23%, against a bar of 9% and 39% for predicting no change", "least_change_taken_as_resolved": "26%"}, "mean bond length": {"bar": "missed, with an error in a change of 2.7% among films, against a bar of 2% and 22% for predicting no change", "least_change_taken_as_resolved": "4%"}, "mean coordination number": {"bar": "missed, with an error in a change of 13% (15% among films), against a bar of 10% and 69% for predicting no change", "least_change_taken_as_resolved": "17%"}}}, "atoms_in_the_cell": {"Al": 18, "Hf": 7, "La": 6, "O": 58, "Sr": 8}, "density_g_per_cm3": 5.023, "youngs_modulus_gpa": 93.348, "mean_coordination": 5.282, "mean_bond_length_angstrom": 2.178, "formation_energy_ev_per_atom": -3.437, "bulk_modulus_gpa": 84.168, "shear_modulus_gpa": 35.489, "failures": [], "structure_from_the_learned_potential": {"cubic_cell_side_angstrom": 11.182, "positions_angstrom": {"Al": [[1.799, 5.505, 7.401], [6.873, 10.846, 7.346], [0.128, 0.552, 9.892], [5.619, 8.647, 5.442], [7.063, 11.165, 10.272], [6.04, 5.565, 0.383], [4.01, 7.805, 7.937], [10.298, 7.767, 2.8], [5.68, 3.207, 2.072], [2.688, 3.476, 2.651], [0.872, 3.941, 5.102], [3.648, 1.579, 0.296], [10.978, 4.749, 2.567], [5.944, 2.817, 10.0], [8.292, 9.142, 0.627], [2.762, 1.211, 4.624], [8.597, 1.798, 8.587], [0.534, 2.762, 0.598]], "Hf": [[1.456, 8.238, 9.558], [7.047, 7.837, 9.499], [4.184, 9.637, 10.706], [0.349, 3.333, 8.325], [4.954, 0.061, 3.018], [6.616, 5.275, 7.676], [9.748, 9.563, 8.757]], "La": [[8.797, 1.414, 2.227], [5.508, 7.81, 2.342], [6.505, 2.115, 5.396], [3.355, 0.645, 8.194], [4.317, 5.681, 5.015], [2.081, 6.932, 1.633]], "O": [[7.352, 1.687, 9.891], [11.16, 1.122, 0.343], [4.328, 4.043, 2.88], [4.499, 1.535, 4.508], [3.517, 7.138, 3.497], [9.873, 0.546, 3.857], [7.108, 3.093, 3.079], [6.651, 8.557, 0.236], [3.013, 9.41, 8.755], [0.279, 9.985, 9.931], [8.095, 10.879, 0.456], [5.124, 8.291, 9.248], [10.891, 7.889, 8.632], [6.636, 4.53, 5.819], [4.215, 2.447, 10.063], [10.5, 6.271, 1.85], [5.411, 0.595, 7.163], [6.896, 5.999, 1.827], [5.356, 11.11, 10.08], [6.235, 3.558, 8.477], [1.25, 6.562, 10.624], [4.417, 6.268, 0.562], [9.496, 3.258, 8.582], [4.971, 9.566, 4.103], [2.889, 0.143, 10.878], [6.176, 7.176, 4.619], [2.432, 8.761, 0.161], [2.452, 6.954, 8.161], [4.908, 1.644, 1.564], [9.751, 0.484, 9.033], [7.545, 10.067, 8.865], [8.93, 8.346, 10.322], [9.141, 8.889, 2.076], [0.601, 3.77, 10.38], [8.029, 1.053, 7.054], [6.87, 9.521, 6.239], [2.177, 0.328, 6.0], [0.099, 5.334, 7.842], [1.999, 2.789, 4.159], [4.904, 6.161, 7.507], [4.655, 9.926, 1.468], [6.021, 3.768, 0.367], [0.311, 2.892, 6.355], [10.645, 4.575, 4.258], [1.935, 5.313, 5.65], [1.557, 4.761, 2.373], [0.738, 8.506, 2.876], [7.911, 6.884, 7.86], [10.464, 3.326, 1.698], [2.764, 0.072, 3.264], [4.122, 8.309, 6.278], [6.883, 0.369, 3.541], [6.789, 5.926, 9.996], [9.495, 7.454, 4.31], [2.348, 4.014, 8.107], [1.083, 1.405, 8.728], [2.328, 2.566, 1.126], [9.868, 9.627, 6.809]], "Sr": [[2.978, 4.704, 10.255], [8.56, 9.744, 4.483], [2.492, 9.166, 4.678], [10.203, 5.853, 10.229], [10.046, 6.994, 6.542], [8.011, 5.474, 3.85], [1.26, 10.525, 1.486], [10.82, 0.652, 6.116]]}}, "structure_relaxed_by_dft": {"cubic_cell_side_angstrom": 11.153, "positions_angstrom": {"Al": [[1.799, 5.48, 7.381], [6.862, 10.829, 7.328], [0.121, 0.534, 9.872], [5.604, 8.63, 5.439], [7.023, 11.136, 10.255], [6.005, 5.576, 0.358], [3.962, 7.803, 7.916], [10.248, 7.749, 2.796], [5.688, 3.212, 2.05], [2.698, 3.46, 2.64], [0.862, 3.92, 5.091], [3.652, 1.556, 0.297], [10.946, 4.731, 2.55], [5.927, 2.809, 9.959], [8.234, 9.114, 0.635], [2.78, 1.229, 4.621], [8.584, 1.797, 8.578], [0.551, 2.748, 0.606]], "Hf": [[1.438, 8.207, 9.55], [7.018, 7.838, 9.45], [4.191, 9.586, 10.7], [0.366, 3.299, 8.308], [4.975, 0.089, 3.028], [6.568, 5.282, 7.664], [9.712, 9.525, 8.749]], "La": [[8.81, 1.394, 2.219], [5.487, 7.803, 2.345], [6.52, 2.138, 5.399], [3.365, 0.634, 8.195], [4.304, 5.675, 4.997], [2.043, 6.927, 1.64]], "O": [[7.329, 1.679, 9.868], [11.13, 1.115, 0.346], [4.334, 4.045, 2.854], [4.51, 1.57, 4.502], [3.502, 7.139, 3.477], [9.941, 0.49, 3.81], [7.127, 3.1, 3.041], [6.576, 8.58, 0.198], [2.997, 9.368, 8.718], [0.271, 9.945, 9.911], [8.053, 10.852, 0.47], [5.094, 8.258, 9.213], [10.839, 7.843, 8.628], [6.581, 4.542, 5.792], [4.197, 2.444, 10.035], [10.463, 6.257, 1.848], [5.408, 0.612, 7.131], [6.881, 6.021, 1.788], [5.319, 11.08, 10.028], [6.227, 3.536, 8.43], [1.228, 6.531, 10.606], [4.391, 6.299, 0.553], [9.49, 3.253, 8.612], [4.976, 9.563, 4.106], [2.886, 0.122, 10.847], [6.169, 7.171, 4.601], [2.427, 8.736, 0.171], [2.427, 6.925, 8.155], [4.936, 1.638, 1.543], [9.709, 0.47, 9.038], [7.514, 10.041, 8.85], [8.883, 8.311, 10.317], [9.055, 8.847, 2.096], [0.637, 3.743, 10.352], [8.03, 1.049, 7.037], [6.859, 9.483, 6.25], [2.207, 0.338, 5.996], [0.106, 5.305, 7.834], [2.011, 2.799, 4.159], [4.847, 6.144, 7.481], [4.658, 9.928, 1.484], [5.997, 3.782, 0.344], [0.284, 2.868, 6.333], [10.615, 4.557, 4.242], [1.923, 5.295, 5.631], [1.549, 4.721, 2.324], [0.707, 8.507, 2.869], [7.884, 6.877, 7.833], [10.427, 3.311, 1.68], [2.794, 0.097, 3.257], [4.099, 8.284, 6.253], [6.906, 0.39, 3.565], [6.726, 5.918, 9.931], [9.472, 7.426, 4.314], [2.356, 3.977, 8.067], [1.067, 1.369, 8.685], [2.331, 2.516, 1.143], [9.859, 9.591, 6.803]], "Sr": [[2.979, 4.715, 10.216], [8.555, 9.715, 4.504], [2.491, 9.169, 4.655], [10.155, 5.794, 10.181], [10.004, 6.947, 6.538], [7.987, 5.456, 3.816], [1.249, 10.527, 1.514], [10.861, 0.606, 6.091]]}}, "run_times": ["melt and quench on the learned potential PET-MAD-S 1.6 (with VASP's single points, to correct its pressure), 6 runs (95 to 102 atoms): 6,127 to 7,832 s each on 4 vCPUs (AMD EPYC).", "r²SCAN+rVV10 relaxation in VASP, 6 runs (95 to 102 atoms): 427 to 1,310 s each on 16 vCPUs (AMD EPYC, Intel Xeon).", "r²SCAN response to a field in VASP, 4 runs (95 to 102 atoms): 1,554 to 4,990 s each on 16 vCPUs (AMD EPYC).", "r²SCAN+rVV10 force constants in VASP, 4 runs (95 to 102 atoms): 662 to 1,087 s each on 16 vCPUs (AMD EPYC).", "r²SCAN+rVV10 elastic constants in VASP, 6 runs (95 to 102 atoms): 1,091 to 2,996 s each on 16 vCPUs (AMD EPYC).", "HSE06 levels in VASP, 4 runs (95 to 102 atoms): 159 to 427 s each on 16 vCPUs (AMD EPYC, Intel Xeon).", "r²SCAN optical spectrum in VASP, 4 runs (95 to 102 atoms): 936 to 1,352 s each on 16 vCPUs (AMD EPYC)."]}